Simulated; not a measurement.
{"pair": "He–V", "atomic_numbers": [2, 23], "series": ["Short-range repulsion between He and another atom", "Short-range repulsion between V and another atom"], "about": "The energy of two neutral atoms as they're pushed together, over that of the separate atoms in the same method. It sets how an ion scatters and slows in plasma etching, sputtering and implantation. Each value is that of the lowest electronic state found with the nuclei at rest. A real collision can be too fast to stay in that state, and can eject electrons, and in a solid the neighbours change the last few eV.", "method": "All-electron calculations in PySCF, spin-unrestricted, with scalar relativity (spin-free X2C), Gaussian nuclei, density fitting and no spin–orbit coupling. The basis is Dyall's uncontracted all-electron triple-zeta one, to which we added even-tempered diffuse functions, and d and f functions in its gaps. It has no counterpoise correction. Of the functionals, r²SCAN is the main one, and only ωB97M-V has a term for dispersion.", "search": "At each distance r²SCAN searched the spins and the numbers of filled σ, π, δ and φ orbitals, in the like double-zeta basis, with real orbitals and the symmetry C2v. It moved one electron at a time, tried the neighbouring distances' configurations and orbitals, and tried opposite spins on the two atoms. The other methods ranked up to twelve of its configurations within 2 eV of its lowest, in that basis. Its own lowest few and each of theirs were then run in the triple-zeta basis, where each method gives its lowest. They all start from r²SCAN's orbitals, so they can miss a state that it puts higher or lacks, as where Hartree–Fock would part the two spins further, or slide into another of the same symmetry. No solution's stability was tested, so one may be a saddle point, and too high. For each free atom, up to eight within 2 eV were run in every method. A d-block atom was also run from every high-spin filling of its s and d orbitals, and of their hybrids. Under about 100 eV, Hartree–Fock then made a like search of its own for the pair, and gives the lower of its two results. MP2 and CCSD(T) weren't run on that search's states.", "correlated_methods": "CCSD(T) is unrestricted MP2 in the triple-zeta basis, plus the difference between CCSD(T) and MP2 in the double-zeta one, without its highest empty orbitals. For the pair it's the lowest over the configurations that are lowest in r²SCAN, ωB97M-V or MP2. A run with an amplitude over 0.6 has broken down, and isn't counted, for the pair or for an atom. CCSD(T) also needs the same Hartree–Fock determinant in both bases. So under 100 eV it isn't given where a jump in the difference between their MP2 correlation energies suggests otherwise, as at about 0.2% of points. MP2 and CCSD(T) correlate all 25 electrons.", "formulas": "ZBL, Kr–C and Molière aren't calculations of this pair. They're the general screened Coulomb formulas that simulators of sputtering and implantation use, with the last two on Firsov's screening length, as in SDTrimSP's manual (Mutzke et al., report IPP 2019-02).", "numerical_checks": "A sample of 89 pairs was searched again, about twice as widely. Atoms with open d shells are the hardest to search, and there is one such atom in 39 of those pairs, and two in 14. Of the sample's 1845 distances, the second search was over 0.05 eV lower at 5 (at worst by 0.08 eV, for Mg–La at 2.2 Å, or 4% of its energy of 2.11 eV), and the first at 4 (at worst by 0.12 eV, for Br–Zr at 2 Å, or 7.1% of its energy of -1.67 eV). At 24 test geometries of 12 pairs, a much finer grid, exact integrals on the same density, and dropping fewer nearly dependent functions each moved r²SCAN's repulsion by at most 0.004 eV, and at most 0.7%.", "lab_check": "This sort of pair hasn't been checked against measurements, which we have only for pairs of noble gases. Pairs of noble gases missed our check against 26 curves of 14 pairs, which were fitted to the scattering of fast beams between 1954 and 1974, and mostly come from one review (Leonas, Sov. Phys. Usp. 15, 266 (1973)). At the middles of those curves, from 0.4 to 78 eV, r²SCAN's closest approach is off by a mean 5.4% (the mark was 5%, the signed mean is +3.7% and the worst 13%), CCSD(T)'s by 5.4% and the ZBL formula's by 9.7%. In its changes between pairs, of a mean 0.61 Å, r²SCAN is off by 21% (the mark was a third), with the right sign in 219 of the 222 over 0.1 Å.", "doubts": ["CCSD(T) puts the free V atom's configuration that is lowest in r²SCAN 0.3 eV over another. So the two methods' curves end in unlike atoms, and r²SCAN's last few eV are less sure, as are the formulas' errors against them.", "Some of these results are doubtful; see the notes after them."], "free_atoms_in_r²SCAN": {"He": {"spin": 0, "highest_filled_level_eV": -16.54}, "V": {"spin": 5, "highest_filled_level_eV": -2.8, "spin_in_other_methods": {"ωB97M-V": 3, "Hartree–Fock": 3, "CCSD(T)": 3}}}, "energies_eV": [{"distance_Å": 0.05, "r²SCAN": 9300.8, "LDA": 9299.7, "PBE0": 9300.7, "ωB97M-V": 9301.4, "Hartree–Fock": 9302.8, "MP2": 9300.7, "CCSD(T)": 9301.0, "ZBL": 9259.5, "Kr–C": 9501.4, "Molière": 9040.6}, {"distance_Å": 0.07, "r²SCAN": 5907.8, "LDA": 5906.4, "PBE0": 5907.7, "ωB97M-V": 5908.5, "Hartree–Fock": 5910.6, "MP2": 5907.6, "CCSD(T)": 5908.8, "ZBL": 5854.0, "Kr–C": 6025.9, "Molière": 5732.1}, {"distance_Å": 0.1, "r²SCAN": 3508.2, "LDA": 3506.6, "PBE0": 3507.9, "ωB97M-V": 3508.7, "Hartree–Fock": 3511.4, "MP2": 3507.7, "CCSD(T)": 3508.7, "ZBL": 3464.8, "Kr–C": 3574.7, "Molière": 3409.5}, {"distance_Å": 0.125, "r²SCAN": 2480.4, "LDA": 2478.5, "PBE0": 2480.0, "ωB97M-V": 2480.7, "Hartree–Fock": 2483.5, "MP2": 2479.8, "CCSD(T)": 2480.8, "ZBL": 2435.5, "Kr–C": 2517.0, "Molière": 2405.6}, {"distance_Å": 0.15, "r²SCAN": 1847.4, "LDA": 1845.2, "PBE0": 1847.0, "ωB97M-V": 1847.6, "Hartree–Fock": 1850.5, "MP2": 1846.9, "CCSD(T)": 1847.9, "ZBL": 1795.9, "Kr–C": 1860.8, "Molière": 1781.1}, {"distance_Å": 0.2, "r²SCAN": 1125.6, "LDA": 1122.5, "PBE0": 1125.1, "ωB97M-V": 1125.4, "Hartree–Fock": 1128.7, "MP2": 1125.0, "CCSD(T)": 1125.7, "ZBL": 1071.1, "Kr–C": 1119.7, "Molière": 1074.8}, {"distance_Å": 0.25, "r²SCAN": 730.6, "LDA": 727.3, "PBE0": 729.7, "ωB97M-V": 729.8, "Hartree–Fock": 733.4, "MP2": 729.6, "CCSD(T)": 730.2, "ZBL": 691.7, "Kr–C": 732.8, "Molière": 707.4}, {"distance_Å": 0.3, "r²SCAN": 489.9, "LDA": 487.1, "PBE0": 489.1, "ωB97M-V": 489.0, "Hartree–Fock": 492.6, "MP2": 488.8, "CCSD(T)": 489.4, "ZBL": 470.8, "Kr–C": 506.6, "Molière": 494.4}, {"distance_Å": 0.35, "r²SCAN": 337.3, "LDA": 334.7, "PBE0": 336.5, "ωB97M-V": 336.4, "Hartree–Fock": 339.8, "MP2": 336.1, "CCSD(T)": 336.7, "ZBL": 332.9, "Kr–C": 363.9, "Molière": 361.0}, {"distance_Å": 0.4, "r²SCAN": 238.4, "LDA": 235.9, "PBE0": 237.6, "ωB97M-V": 237.4, "Hartree–Fock": 240.3, "MP2": 237.2, "CCSD(T)": 237.7, "ZBL": 242.4, "Kr–C": 269.0, "Molière": 272.5}, {"distance_Å": 0.45, "r²SCAN": 173.0, "LDA": 170.6, "PBE0": 172.2, "ωB97M-V": 172.0, "Hartree–Fock": 174.5, "MP2": 171.7, "CCSD(T)": 172.3, "ZBL": 180.7, "Kr–C": 203.3, "Molière": 211.1}, {"distance_Å": 0.5, "r²SCAN": 128.9, "LDA": 126.5, "PBE0": 128.0, "ωB97M-V": 127.9, "Hartree–Fock": 130.0, "MP2": 127.6, "CCSD(T)": 127.9, "ZBL": 137.5, "Kr–C": 156.5, "Molière": 166.8}, {"distance_Å": 0.6, "r²SCAN": 76.17, "LDA": 74.13, "PBE0": 75.46, "ωB97M-V": 75.34, "Hartree–Fock": 77.34, "MP2": 75.3, "CCSD(T)": 75.45, "ZBL": 83.37, "Kr–C": 96.67, "Molière": 108.9}, {"distance_Å": 0.7, "r²SCAN": 47.85, "LDA": 46.18, "PBE0": 47.49, "ωB97M-V": 47.46, "Hartree–Fock": 49.41, "MP2": 47.49, "CCSD(T)": 47.74, "ZBL": 53.13, "Kr–C": 62.44, "Molière": 74.06}, {"distance_Å": 0.8, "r²SCAN": 30.86, "LDA": 29.51, "PBE0": 30.6, "ωB97M-V": 30.57, "Hartree–Fock": 32.61, "MP2": 30.64, "CCSD(T)": 30.88, "ZBL": 35.16, "Kr–C": 41.76, "Molière": 51.79}, {"distance_Å": 0.9, "r²SCAN": 19.94, "LDA": 18.7, "PBE0": 19.73, "ωB97M-V": 19.67, "Hartree–Fock": 21.59, "MP2": 19.82, "CCSD(T)": 19.96, "ZBL": 23.95, "Kr–C": 28.72, "Molière": 36.92}, {"distance_Å": 1.0, "r²SCAN": 12.79, "LDA": 11.69, "PBE0": 12.62, "ωB97M-V": 12.52, "Hartree–Fock": 14.18, "MP2": 12.75, "CCSD(T)": 12.77, "ZBL": 16.7, "Kr–C": 20.22, "Molière": 26.71}, {"distance_Å": 1.1, "r²SCAN": 7.985, "LDA": 7.025, "PBE0": 7.981, "ωB97M-V": 7.878, "Hartree–Fock": 9.279, "MP2": 8.116, "CCSD(T)": 8.084, "ZBL": 11.87, "Kr–C": 14.5, "Molière": 19.53}, {"distance_Å": 1.2, "r²SCAN": 4.908, "LDA": 4.063, "PBE0": 4.905, "ωB97M-V": 4.926, "Hartree–Fock": 6.106, "MP2": 5.04, "CCSD(T)": 5.104, "ZBL": 8.57, "Kr–C": 10.57, "Molière": 14.41}, {"distance_Å": 1.3, "r²SCAN": 2.985, "LDA": 2.245, "PBE0": 2.984, "ωB97M-V": 3.089, "Hartree–Fock": 4.094, "MP2": 3.105, "CCSD(T)": 3.254, "ZBL": 6.272, "Kr–C": 7.799, "Molière": 10.71}, {"distance_Å": 1.4, "r²SCAN": 1.806, "LDA": 1.164, "PBE0": 1.809, "ωB97M-V": 1.968, "Hartree–Fock": 2.761, "MP2": 1.913, "CCSD(T)": 2.133, "ZBL": 4.646, "Kr–C": 5.82, "Molière": 8.012}, {"distance_Å": 1.5, "r²SCAN": 1.099, "LDA": 0.548, "PBE0": 1.106, "ωB97M-V": 1.297, "Hartree–Fock": 1.931, "MP2": 1.193, "CCSD(T)": 1.468, "ZBL": 3.479, "Kr–C": 4.382, "Molière": 6.023}, {"distance_Å": 1.6, "r²SCAN": 0.682, "LDA": 0.216, "PBE0": 0.693, "ωB97M-V": 0.881, "Hartree–Fock": 1.423, "MP2": 0.767, "CCSD(T)": 1.053, "ZBL": 2.631, "Kr–C": 3.325, "Molière": 4.548}, {"distance_Å": 1.8, "r²SCAN": 0.303, "LDA": -0.015, "PBE0": 0.32, "ωB97M-V": 0.488, "Hartree–Fock": 0.926, "MP2": 0.374, "CCSD(T)": 0.665, "ZBL": 1.546, "Kr–C": 1.949, "Molière": 2.622}, {"distance_Å": 2.0, "r²SCAN": 0.175, "LDA": -0.032, "PBE0": 0.194, "ωB97M-V": 0.358, "Hartree–Fock": 0.734, "MP2": 0.237, "CCSD(T)": 0.535, "ZBL": 0.938, "Kr–C": 1.164, "Molière": 1.531}, {"distance_Å": 2.2, "r²SCAN": 0.122, "LDA": -0.013, "PBE0": 0.141, "ωB97M-V": 0.305, "Hartree–Fock": 0.575, "MP2": 0.175, "ZBL": 0.586, "Kr–C": 0.705, "Molière": 0.903}, {"distance_Å": 2.4, "r²SCAN": 0.089, "LDA": -0.003, "PBE0": 0.106, "ωB97M-V": 0.258, "Hartree–Fock": 0.425, "MP2": 0.134, "CCSD(T)": 0.321, "ZBL": 0.375, "Kr–C": 0.431, "Molière": 0.537}], "closest_approach": {"about": "The turning point of a head-on collision with that energy in the centre-of-mass frame, by interpolating each method's energies.", "values": [{"energy_eV": 1, "distance_Å": {"r²SCAN": 1.519, "LDA": 1.421, "PBE0": 1.521, "ωB97M-V": 1.565, "Hartree–Fock": 1.755, "MP2": 1.539, "CCSD(T)": 1.619, "ZBL": 1.974, "Kr–C": 2.06, "Molière": 2.161}, "formulas'_errors_in_%_of_r²SCAN's_distance": {"ZBL": 29.9, "Kr–C": 35.6, "Molière": 42.2}, "of_the_methods_but_Hartree–Fock": {"spread_in_%_of_r²SCAN's_distance": 13.0, "against_ZBL": "all stop the atoms closer together"}}, {"energy_eV": 3, "distance_Å": {"r²SCAN": 1.299, "LDA": 1.252, "PBE0": 1.299, "ωB97M-V": 1.306, "Hartree–Fock": 1.378, "MP2": 1.307, "CCSD(T)": 1.319, "ZBL": 1.553, "Kr–C": 1.638, "Molière": 1.751}, "formulas'_errors_in_%_of_r²SCAN's_distance": {"ZBL": 19.5, "Kr–C": 26.1, "Molière": 34.8}, "of_the_methods_but_Hartree–Fock": {"spread_in_%_of_r²SCAN's_distance": 5.1, "against_ZBL": "all stop the atoms closer together"}}, {"energy_eV": 10, "distance_Å": {"r²SCAN": 1.053, "LDA": 1.032, "PBE0": 1.051, "ωB97M-V": 1.049, "Hartree–Fock": 1.082, "MP2": 1.054, "CCSD(T)": 1.054, "ZBL": 1.152, "Kr–C": 1.218, "Molière": 1.324}, "formulas'_errors_in_%_of_r²SCAN's_distance": {"ZBL": 9.4, "Kr–C": 15.7, "Molière": 25.7}, "of_the_methods_but_Hartree–Fock": {"spread_in_%_of_r²SCAN's_distance": 2.2, "against_ZBL": "all stop the atoms closer together"}}, {"energy_eV": 30, "distance_Å": {"r²SCAN": 0.806, "LDA": 0.796, "PBE0": 0.805, "ωB97M-V": 0.804, "Hartree–Fock": 0.82, "MP2": 0.805, "CCSD(T)": 0.807, "ZBL": 0.841, "Kr–C": 0.888, "Molière": 0.964}, "formulas'_errors_in_%_of_r²SCAN's_distance": {"ZBL": 4.2, "Kr–C": 10.1, "Molière": 19.5}, "of_the_methods_but_Hartree–Fock": {"spread_in_%_of_r²SCAN's_distance": 1.3, "against_ZBL": "all stop the atoms closer together"}}, {"energy_eV": 100, "distance_Å": {"r²SCAN": 0.546, "LDA": 0.542, "PBE0": 0.545, "ωB97M-V": 0.545, "Hartree–Fock": 0.548, "MP2": 0.544, "CCSD(T)": 0.545, "ZBL": 0.562, "Kr–C": 0.593, "Molière": 0.621}, "formulas'_errors_in_%_of_r²SCAN's_distance": {"ZBL": 2.9, "Kr–C": 8.4, "Molière": 13.7}, "of_the_methods_but_Hartree–Fock": {"spread_in_%_of_r²SCAN's_distance": 0.8, "against_ZBL": "all stop the atoms closer together"}}, {"energy_eV": 300, "distance_Å": {"r²SCAN": 0.3665, "LDA": 0.3653, "PBE0": 0.3661, "ωB97M-V": 0.366, "Hartree–Fock": 0.3676, "MP2": 0.3659, "CCSD(T)": 0.3662, "ZBL": 0.3659, "Kr–C": 0.3815, "Molière": 0.3823}, "formulas'_errors_in_%_of_r²SCAN's_distance": {"ZBL": -0.1, "Kr–C": 4.1, "Molière": 4.3}, "of_the_methods_but_Hartree–Fock": {"spread_in_%_of_r²SCAN's_distance": 0.3, "against_ZBL": "they disagree on the sign"}}, {"energy_eV": 1000, "distance_Å": {"r²SCAN": 0.2132, "LDA": 0.2128, "PBE0": 0.2131, "ωB97M-V": 0.2131, "Hartree–Fock": 0.2135, "MP2": 0.2131, "CCSD(T)": 0.2132, "ZBL": 0.2074, "Kr–C": 0.2126, "Molière": 0.208}, "formulas'_errors_in_%_of_r²SCAN's_distance": {"ZBL": -2.7, "Kr–C": -0.3, "Molière": -2.4}, "of_the_methods_but_Hartree–Fock": {"spread_in_%_of_r²SCAN's_distance": 0.2, "against_ZBL": "all stop the atoms farther apart"}}, {"energy_eV": 3000, "distance_Å": {"r²SCAN": 0.1107, "LDA": 0.1107, "PBE0": 0.1107, "ωB97M-V": 0.1108, "Hartree–Fock": 0.1108, "MP2": 0.1107, "CCSD(T)": 0.1108, "ZBL": 0.1097, "Kr–C": 0.112, "Molière": 0.1087}, "formulas'_errors_in_%_of_r²SCAN's_distance": {"ZBL": -0.9, "Kr–C": 1.1, "Molière": -1.9}, "of_the_methods_but_Hartree–Fock": {"spread_in_%_of_r²SCAN's_distance": 0.0, "against_ZBL": "all stop the atoms farther apart"}}]}, "momentum_transfer_cross_section": {"about": "The classical scattering integral of 1 − cos θ over the impact area, at that energy in the centre-of-mass frame, by our own quadrature. A calculated curve counts only where it's positive, so the pair's attraction is left out. The nuclear stopping is the energy that the moving atom loses to one at rest, integrated over the impact area, and so is that area times half its loss in a head-on collision. It's for the elements' mean masses, and leaves out electronic stopping.", "values": [{"energy_eV": 100, "area_Å²": {"r²SCAN": 1.23, "LDA": 1.21, "PBE0": 1.23, "ωB97M-V": 1.23, "Hartree–Fock": 1.25, "MP2": 1.23, "CCSD(T)": 1.23, "ZBL": 1.31, "Kr–C": 1.46, "Molière": 1.67}, "formulas'_errors_in_%_of_r²SCAN's_area": {"ZBL": 6.0, "Kr–C": 18.2, "Molière": 35.0}, "nuclear_stopping": {"He on V": {"energy_in_the_laboratory_eV": 108, "eV_Å²": {"r²SCAN": 18.0, "ZBL": 19.1}}, "V on He": {"energy_in_the_laboratory_eV": 1373, "eV_Å²": {"r²SCAN": 229.0, "ZBL": 243.0}}}}, {"energy_eV": 300, "area_Å²": {"r²SCAN": 0.574, "LDA": 0.568, "PBE0": 0.572, "ωB97M-V": 0.571, "Hartree–Fock": 0.576, "MP2": 0.57, "CCSD(T)": 0.571, "ZBL": 0.589, "Kr–C": 0.648, "Molière": 0.683}, "formulas'_errors_in_%_of_r²SCAN's_area": {"ZBL": 2.7, "Kr–C": 13.0, "Molière": 19.1}, "nuclear_stopping": {"He on V": {"energy_in_the_laboratory_eV": 324, "eV_Å²": {"r²SCAN": 25.1, "ZBL": 25.7}}, "V on He": {"energy_in_the_laboratory_eV": 4118, "eV_Å²": {"r²SCAN": 319.0, "ZBL": 328.0}}}}, {"energy_eV": 1000, "area_Å²": {"r²SCAN": 0.218, "LDA": 0.217, "PBE0": 0.217, "ωB97M-V": 0.217, "Hartree–Fock": 0.218, "MP2": 0.217, "CCSD(T)": 0.217, "ZBL": 0.21, "Kr–C": 0.224, "Molière": 0.219}, "formulas'_errors_in_%_of_r²SCAN's_area": {"ZBL": -3.7, "Kr–C": 2.9, "Molière": 0.8}, "nuclear_stopping": {"He on V": {"energy_in_the_laboratory_eV": 1079, "eV_Å²": {"r²SCAN": 31.7, "ZBL": 30.5}}, "V on He": {"energy_in_the_laboratory_eV": 13727, "eV_Å²": {"r²SCAN": 404.0, "ZBL": 389.0}}}}, {"energy_eV": 3000, "area_Å²": {"r²SCAN": 0.0699, "LDA": 0.0697, "PBE0": 0.0698, "ωB97M-V": 0.0698, "Hartree–Fock": 0.07, "MP2": 0.0698, "CCSD(T)": 0.0699, "ZBL": 0.0673, "Kr–C": 0.0705, "Molière": 0.0673}, "formulas'_errors_in_%_of_r²SCAN's_area": {"ZBL": -3.7, "Kr–C": 1.0, "Molière": -3.6}, "nuclear_stopping": {"He on V": {"energy_in_the_laboratory_eV": 3236, "eV_Å²": {"r²SCAN": 30.5, "ZBL": 29.4}}, "V on He": {"energy_in_the_laboratory_eV": 41181, "eV_Å²": {"r²SCAN": 389.0, "ZBL": 374.0}}}}]}, "electronic_states": {"about": "In r²SCAN. The screening is the energy as a share of the bare nuclei's repulsion. The spin is the excess of electrons with one spin over those with the other, or 2S. Where S² is well over S(S + 1), the determinant mixes several spin states, and its spin needn't be the true ground state's. Other methods' spins are given where their lowest configuration's differs. A dipole is positive if the second atom's end is. The next configuration's energy is over the lowest's, and is given only where one that was run lies within 1 eV. It has to differ in its numbers of σ, π, δ or φ electrons, or of doubly filled orbitals.", "values": [{"distance_Å": 0.05, "screening": 0.702, "electrons": "13 σ, 10 π, 2 δ", "spin": 5, "S²": 8.78, "highest_filled_level_eV": -3.87, "dipole_D": 0.6, "next_configuration_eV": 0.72, "starts_tried": 16}, {"distance_Å": 0.07, "screening": 0.624, "electrons": "13 σ, 10 π, 2 δ", "spin": 5, "S²": 8.77, "highest_filled_level_eV": -3.51, "dipole_D": 0.79, "spin_in_other_methods": {"Hartree–Fock": 7}, "next_configuration_eV": 0.83, "starts_tried": 17}, {"distance_Å": 0.1, "screening": 0.53, "electrons": "13 σ, 10 π, 2 δ", "spin": 5, "S²": 8.76, "highest_filled_level_eV": -3.9, "dipole_D": 0.87, "starts_tried": 17}, {"distance_Å": 0.125, "screening": 0.468, "electrons": "13 σ, 10 π, 2 δ", "spin": 5, "S²": 8.75, "highest_filled_level_eV": -3.59, "dipole_D": 0.82, "starts_tried": 18}, {"distance_Å": 0.15, "screening": 0.418, "electrons": "13 σ, 10 π, 2 δ", "spin": 5, "S²": 8.75, "highest_filled_level_eV": -3.2, "dipole_D": 0.77, "starts_tried": 17}, {"distance_Å": 0.2, "screening": 0.34, "electrons": "13 σ, 10 π, 2 δ", "spin": 5, "S²": 8.75, "highest_filled_level_eV": -2.74, "dipole_D": 0.71, "spin_in_other_methods": {"LDA": 1, "PBE0": 1, "ωB97M-V": 1, "Hartree–Fock": 3, "MP2": 1, "CCSD(T)": 1}, "next_configuration_eV": 0.25, "starts_tried": 17}, {"distance_Å": 0.25, "screening": 0.276, "electrons": "13 σ, 12 π", "spin": 1, "S²": 0.75, "highest_filled_level_eV": -3.56, "dipole_D": 0.07, "spin_in_other_methods": {"Hartree–Fock": 3}, "next_configuration_eV": 0.24, "starts_tried": 20}, {"distance_Å": 0.3, "screening": 0.222, "electrons": "13 σ, 12 π", "spin": 1, "S²": 0.75, "highest_filled_level_eV": -3.65, "dipole_D": 0.12, "spin_in_other_methods": {"Hartree–Fock": 3}, "next_configuration_eV": 0.49, "starts_tried": 20}, {"distance_Å": 0.35, "screening": 0.178, "electrons": "13 σ, 12 π", "spin": 1, "S²": 0.76, "highest_filled_level_eV": -3.63, "dipole_D": 0.24, "next_configuration_eV": 0.57, "starts_tried": 15}, {"distance_Å": 0.4, "screening": 0.144, "electrons": "13 σ, 12 π", "spin": 1, "S²": 0.76, "highest_filled_level_eV": -3.5, "dipole_D": 0.42, "spin_in_other_methods": {"Hartree–Fock": 3}, "next_configuration_eV": 0.53, "starts_tried": 16}, {"distance_Å": 0.45, "screening": 0.118, "electrons": "13 σ, 12 π", "spin": 1, "S²": 0.76, "highest_filled_level_eV": -3.3, "dipole_D": 0.63, "spin_in_other_methods": {"Hartree–Fock": 3}, "next_configuration_eV": 0.29, "starts_tried": 16}, {"distance_Å": 0.5, "screening": 0.0973, "electrons": "14 σ, 11 π", "spin": 1, "S²": 1.06, "highest_filled_level_eV": -4.67, "dipole_D": 1.69, "spin_in_other_methods": {"Hartree–Fock": 3}, "next_configuration_eV": 0.02, "starts_tried": 18}, {"distance_Å": 0.6, "screening": 0.069, "electrons": "14 σ, 10 π, 1 δ", "spin": 3, "S²": 3.76, "highest_filled_level_eV": -4.55, "dipole_D": 2.48, "spin_in_other_methods": {"LDA": 1, "PBE0": 1, "ωB97M-V": 1, "MP2": 1, "CCSD(T)": 1}, "next_configuration_eV": 0.11, "starts_tried": 25}, {"distance_Å": 0.7, "screening": 0.0506, "electrons": "14 σ, 10 π, 1 δ", "spin": 3, "S²": 3.77, "highest_filled_level_eV": -4.46, "dipole_D": 2.5, "spin_in_other_methods": {"LDA": 1}, "next_configuration_eV": 0.47, "starts_tried": 17}, {"distance_Å": 0.8, "screening": 0.0373, "electrons": "14 σ, 10 π, 1 δ", "spin": 3, "S²": 3.77, "highest_filled_level_eV": -4.28, "dipole_D": 2.19, "next_configuration_eV": 0.56, "starts_tried": 15}, {"distance_Å": 0.9, "screening": 0.0271, "electrons": "14 σ, 10 π, 1 δ", "spin": 3, "S²": 3.77, "highest_filled_level_eV": -4.11, "dipole_D": 1.67, "next_configuration_eV": 0.26, "starts_tried": 21}, {"distance_Å": 1.0, "screening": 0.0193, "electrons": "14 σ, 10 π, 1 δ", "spin": 3, "S²": 3.78, "highest_filled_level_eV": -3.96, "dipole_D": 1.03, "next_configuration_eV": 0.01, "starts_tried": 22}, {"distance_Å": 1.1, "screening": 0.0133, "electrons": "13 σ, 10 π, 2 δ", "spin": 5, "S²": 8.75, "highest_filled_level_eV": -2.46, "dipole_D": 0.61, "spin_in_other_methods": {"ωB97M-V": 3, "Hartree–Fock": 3, "CCSD(T)": 3}, "next_configuration_eV": 0.19, "starts_tried": 20}, {"distance_Å": 1.2, "screening": 0.00889, "electrons": "13 σ, 10 π, 2 δ", "spin": 5, "S²": 8.75, "highest_filled_level_eV": -2.54, "dipole_D": 0.24, "spin_in_other_methods": {"ωB97M-V": 3, "Hartree–Fock": 3, "CCSD(T)": 3}, "next_configuration_eV": 0.34, "starts_tried": 21}, {"distance_Å": 1.3, "screening": 0.00586, "electrons": "13 σ, 10 π, 2 δ", "spin": 5, "S²": 8.75, "highest_filled_level_eV": -2.61, "dipole_D": -0.11, "spin_in_other_methods": {"ωB97M-V": 3, "Hartree–Fock": 3, "CCSD(T)": 3}, "next_configuration_eV": 0.46, "starts_tried": 21}, {"distance_Å": 1.4, "screening": 0.00382, "electrons": "13 σ, 10 π, 2 δ", "spin": 5, "S²": 8.75, "highest_filled_level_eV": -2.66, "dipole_D": -0.42, "spin_in_other_methods": {"ωB97M-V": 3, "CCSD(T)": 3}, "next_configuration_eV": 0.54, "starts_tried": 16}, {"distance_Å": 1.5, "screening": 0.00249, "electrons": "13 σ, 10 π, 2 δ", "spin": 5, "S²": 8.75, "highest_filled_level_eV": -2.7, "dipole_D": -0.68, "spin_in_other_methods": {"ωB97M-V": 3, "CCSD(T)": 3}, "next_configuration_eV": 0.57, "starts_tried": 16}, {"distance_Å": 1.6, "screening": 0.00165, "electrons": "13 σ, 10 π, 2 δ", "spin": 5, "S²": 8.75, "highest_filled_level_eV": -2.73, "dipole_D": -0.87, "next_configuration_eV": 0.47, "starts_tried": 16}, {"distance_Å": 1.8, "screening": 0.000823, "electrons": "13 σ, 10 π, 2 δ", "spin": 5, "S²": 8.75, "highest_filled_level_eV": -2.78, "dipole_D": -1.08, "next_configuration_eV": 0.32, "starts_tried": 20}, {"distance_Å": 2.0, "screening": 0.000528, "electrons": "13 σ, 10 π, 2 δ", "spin": 5, "S²": 8.75, "highest_filled_level_eV": -2.8, "dipole_D": -1.08, "next_configuration_eV": 0.22, "starts_tried": 21}, {"distance_Å": 2.2, "screening": 0.000404, "electrons": "13 σ, 10 π, 2 δ", "spin": 5, "S²": 8.75, "highest_filled_level_eV": -2.8, "dipole_D": -0.96, "spin_in_other_methods": {"Hartree–Fock": 3}, "next_configuration_eV": 0.15, "starts_tried": 20}, {"distance_Å": 2.4, "screening": 0.000322, "electrons": "13 σ, 10 π, 2 δ", "spin": 5, "S²": 8.75, "highest_filled_level_eV": -2.8, "dipole_D": -0.79, "spin_in_other_methods": {"ωB97M-V": 3, "Hartree–Fock": 3, "CCSD(T)": 3}, "next_configuration_eV": 0.1, "starts_tried": 20}]}, "convergence_with_the_basis": [{"distance_Å": 0.1, "r²SCAN_eV": {"double_zeta": 3510.4, "triple_zeta": 3508.2, "quadruple_zeta": 3507.8}, "triple_over_quadruple_in_%": 0.0}, {"distance_Å": 0.35, "r²SCAN_eV": {"double_zeta": 340.0, "triple_zeta": 337.3, "quadruple_zeta": 336.9}, "triple_over_quadruple_in_%": 0.1}, {"distance_Å": 0.8, "r²SCAN_eV": {"double_zeta": 31.19, "triple_zeta": 30.86, "quadruple_zeta": 30.82}, "triple_over_quadruple_in_%": 0.1}, {"distance_Å": 1.3, "r²SCAN_eV": {"double_zeta": 2.985, "triple_zeta": 2.985, "quadruple_zeta": 2.986}, "triple_over_quadruple_in_%": 0.0}], "against_VASP": {"about": "How close VASP's PAW files can come. These are other runs than those above: r²SCAN without spin and with Fermi smearing of 0.3 eV, for the pair and its atoms, so that both codes treat spin and occupations alike. The values are free energies. VASP had its PBE-made files, a cubic box of 11 Å and the stated cutoff. Its error is against PySCF with all electrons, and includes those of its frozen cores, its overlapping spheres, its cutoff and its box, and that of PySCF's basis. The box's reached 3.5% in tests with Cs, at 3 eV. VASP's error is given as a percentage only where the all-electron repulsion is over 3 eV. A null is a run that didn't converge or finish, as VASP's may not where its spheres overlap far.", "values": [{"distance_Å": 0.4, "all_electrons_eV": 235.9, "VASP_eV": {"He and V at 400 eV": 177.2, "He and V_pv at 400 eV": 287.0, "He_GW and V_sv_GW at 900 eV": 300.1}, "error_in_%": {"He and V at 400 eV": -24.9, "He and V_pv at 400 eV": 21.7, "He_GW and V_sv_GW at 900 eV": 27.2}}, {"distance_Å": 0.45, "all_electrons_eV": 170.4, "VASP_eV": {"He and V at 400 eV": 141.5, "He and V_pv at 400 eV": 218.3, "He_GW and V_sv_GW at 900 eV": 219.7}, "error_in_%": {"He and V at 400 eV": -17.0, "He and V_pv at 400 eV": 28.1, "He_GW and V_sv_GW at 900 eV": 28.9}}, {"distance_Å": 0.5, "all_electrons_eV": 126.2, "VASP_eV": {"He and V at 400 eV": 114.1, "He and V_pv at 400 eV": 167.4, "He_GW and V_sv_GW at 900 eV": 161.2}, "error_in_%": {"He and V at 400 eV": -9.6, "He and V_pv at 400 eV": 32.7, "He_GW and V_sv_GW at 900 eV": 27.7}}, {"distance_Å": 0.6, "all_electrons_eV": 73.85, "VASP_eV": {"He and V at 400 eV": 74.92, "He and V_pv at 400 eV": 100.1, "He_GW and V_sv_GW at 900 eV": 89.56}, "error_in_%": {"He and V at 400 eV": 1.4, "He and V_pv at 400 eV": 35.6, "He_GW and V_sv_GW at 900 eV": 21.3}}, {"distance_Å": 0.7, "all_electrons_eV": 45.96, "VASP_eV": {"He and V at 400 eV": 48.73, "He and V_pv at 400 eV": 60.07, "He_GW and V_sv_GW at 900 eV": 52.55}, "error_in_%": {"He and V at 400 eV": 6.0, "He and V_pv at 400 eV": 30.7, "He_GW and V_sv_GW at 900 eV": 14.4}}, {"distance_Å": 0.8, "all_electrons_eV": 29.35, "VASP_eV": {"He and V at 400 eV": 30.78, "He and V_pv at 400 eV": 35.79, "He_GW and V_sv_GW at 900 eV": 31.66}, "error_in_%": {"He and V at 400 eV": 4.9, "He and V_pv at 400 eV": 21.9, "He_GW and V_sv_GW at 900 eV": 7.9}}, {"distance_Å": 0.9, "all_electrons_eV": 18.75, "VASP_eV": {"He and V at 400 eV": 18.89, "He and V_pv at 400 eV": 21.35, "He_GW and V_sv_GW at 900 eV": 19.34}, "error_in_%": {"He and V at 400 eV": 0.8, "He and V_pv at 400 eV": 13.9, "He_GW and V_sv_GW at 900 eV": 3.2}}, {"distance_Å": 1.0, "all_electrons_eV": 11.82, "VASP_eV": {"He and V at 400 eV": 11.48, "He and V_pv at 400 eV": 12.88, "He_GW and V_sv_GW at 900 eV": 11.93}, "error_in_%": {"He and V at 400 eV": -2.9, "He and V_pv at 400 eV": 8.9, "He_GW and V_sv_GW at 900 eV": 0.9}}, {"distance_Å": 1.1, "all_electrons_eV": 7.338, "VASP_eV": {"He and V at 400 eV": 7.067, "He and V_pv at 400 eV": 7.836, "He_GW and V_sv_GW at 900 eV": 7.366}, "error_in_%": {"He and V at 400 eV": -3.7, "He and V_pv at 400 eV": 6.8, "He_GW and V_sv_GW at 900 eV": 0.4}}, {"distance_Å": 1.2, "all_electrons_eV": 4.495, "VASP_eV": {"He and V at 400 eV": 4.418, "He and V_pv at 400 eV": 4.762, "He_GW and V_sv_GW at 900 eV": 4.516}, "error_in_%": {"He and V at 400 eV": -1.7, "He and V_pv at 400 eV": 5.9, "He_GW and V_sv_GW at 900 eV": 0.5}}, {"distance_Å": 1.3, "all_electrons_eV": 2.734, "VASP_eV": {"He and V at 400 eV": 2.762, "He and V_pv at 400 eV": 2.877, "He_GW and V_sv_GW at 900 eV": 2.749}}, {"distance_Å": 1.4, "all_electrons_eV": 1.673, "VASP_eV": {"He and V at 400 eV": 1.713, "He and V_pv at 400 eV": 1.753, "He_GW and V_sv_GW at 900 eV": 1.679}}, {"distance_Å": 1.5, "all_electrons_eV": 1.052, "VASP_eV": {"He and V at 400 eV": 1.07, "He and V_pv at 400 eV": 1.097, "He_GW and V_sv_GW at 900 eV": 1.052}}, {"distance_Å": 1.6, "all_electrons_eV": 0.7, "VASP_eV": {"He and V at 400 eV": 0.697, "He and V_pv at 400 eV": 0.724, "He_GW and V_sv_GW at 900 eV": 0.697}}]}, "notes_on_the_results": {"doubts": ["CCSD(T) isn't given at 2.2 Å, where it probably missed its lowest state.", "At 0.07 Å a coupled-cluster amplitude is over 0.25, so one determinant describes the pair poorly, and MP2 and CCSD(T) are less sure there."]}, "run_times": ["a free atom's levels in PySCF, in r²SCAN and then Hartree–Fock, to choose its frozen core, 2 runs (1 atoms): 2 to 5 s each on 16 vCPUs (AMD EPYC).", "all-electron runs of a free atom in PySCF: a search of its configurations in r²SCAN, and then LDA, PBE0, ωB97M-V, Hartree–Fock, MP2 and CCSD(T), 2 runs (1 atoms): 6 to 315 s each on 16 vCPUs (AMD EPYC).", "all-electron runs of the pair at each distance in PySCF: a search of its configurations in r²SCAN, and then LDA, PBE0, ωB97M-V, Hartree–Fock, MP2 and CCSD(T) (2 atoms): 1,862 s on 16 vCPUs (Intel Xeon).", "a search of the pair's configurations, in all-electron Hartree–Fock in PySCF (2 atoms): 185 s on 16 vCPUs (AMD EPYC).", "all-electron runs of a free atom in PySCF, from each high-spin filling of its s and d orbitals: r²SCAN, LDA, PBE0, ωB97M-V, Hartree–Fock, MP2 and CCSD(T) (1 atoms): 146 s on 16 vCPUs (AMD EPYC).", "all-electron r²SCAN single points without spin in PySCF, of the pair and its atoms (2 atoms): 27 s on 16 vCPUs (AMD EPYC)."]}